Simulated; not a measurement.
{"formula": "NbNi4In", "space_group": "Cmcm", "property": "relaxed structure and formation energy", "method": {"name": "r²SCAN", "program": "dft", "known_error": "On alloys and other crystals with few anions or none in our tests, it missed measured formation enthalpies by 0.05 eV per atom and volumes by 1.5% on average. Its competing phases and elements may have used any of our builds. Put on one zero, their energies agreed within 0.13 meV per atom in nine of ten, but about one magnetic run in fifty ended in another state."}, "notes": ["A learned potential took the relaxation's first steps, and DFT finished it. No distortion of lower symmetry was looked for, except any that an order of spins or orbitals brings, so the crystal may be unstable against one.", "The hull is built from a list of measured and predicted phases of these elements, in the same method. Most of those were relaxed by a learned potential and then loosely by DFT, which in a few left the potential's cell as it was.", "In our tests the cohesive energies of 22 transition metals missed by 0.4 eV per atom on average, and a compound carries its elements' errors in proportion.", "The states at the Fermi level are averaged over about 0.1 eV.", "A label such as Ni1 counts that element's sites, in the structure's order.", "The formation energy is relative to bcc Nb, ferromagnetic fcc Ni and tetragonal In.", "Our list of phases has no other structure of this formula, so none was compared."], "values": {"formation_energy_eV_per_atom": -0.205, "energy_above_hull_meV_per_atom": 56, "cohesive_energy_eV_per_atom": 4.78, "band_gap_eV": 0.0, "states_at_fermi_level_per_eV_per_atom": 0.28, "unenhanced_sommerfeld_coefficient_mJ_per_K2_per_mol_of_atoms": 0.65, "density_g_per_cm3": 9.0, "volume_Å3_per_atom": 13.6, "magnetic_order": "none", "dimensions_of_bonding": 3, "is_polar": false, "nearest_neighbours_Å": {"Ni–Ni": 2.45, "Nb–Ni": 2.5, "Ni–In": 2.63}, "neighbours": {"Nb": "11 Ni at 2.50 to 2.61 Å", "Ni1": "8 Ni (2 at 2.47, 4 at 2.53 and 2 at 2.54 Å) and 4 Nb at 2.61 Å [cuboctahedron]", "Ni2": "8 Ni (4 at 2.53 and 4 at 2.54 Å), 3 Nb (2 at 2.55 and 1 at 2.58 Å) and 1 In at 2.84 Å [cuboctahedron]", "Ni3": "5 Ni at 2.45 to 2.64 Å, 2 Nb at 2.50 Å and 3 In (1 at 2.63 and 2 at 2.71 Å)", "In": "7 Ni (2 at 2.63, 4 at 2.71 and 1 at 2.84 Å) and 4 In at 3.21 Å"}, "shortest_distances_of_other_pairs_Å": {"Nb–Nb": 3.65, "Nb–In": 3.69}, "lowest_mixture_of_other_formulas": [{"formula": "NbNi3", "space_group": "Pmmn", "share_of_atoms": 0.667, "formation_energy_eV_per_atom": -0.281, "structure_is_from": "the Materials Project"}, {"formula": "NiIn", "space_group": "P6/mmm", "share_of_atoms": 0.333, "formation_energy_eV_per_atom": -0.222, "structure_is_from": "the Materials Project"}], "energy_above_that_mixture_meV_per_atom": 56}, "structure": {"cell": {"a": 3.653, "b": 17.586, "c": 5.083}, "sites": [["Nb", "4c", 0, 0.4219, 0.25], ["Ni", "4a", 0, 0, 0], ["Ni", "4c", 0, 0.5685, 0.25], ["Ni", "8f", 0, 0.1405, 0.0093], ["In", "4c", 0, 0.7302, 0.25]], "relaxed_in": "r²SCAN", "before_relaxation": {"source": "a calculated one from the Alexandria database", "space_group": "Cmcm", "cell": {"a": 3.686, "b": 17.823, "c": 5.152}, "sites": [["Nb", "4c", 0, 0.4222, 0.25], ["Ni", "4a", 0, 0, 0], ["Ni", "4c", 0, 0.5685, 0.25], ["Ni", "8f", 0, 0.1406, 0.009], ["In", "4c", 0, 0.7305, 0.25]]}}, "notes_on_the_results": {"notes": ["No lower state came from starting with parallel spins.", "Its electrons could fill whole bands, but these overlap the next by at least 1.27 eV."]}, "run_times": {"relaxation_and_ground_state": ["The learned potential PET-OMat, first guess at the structure, which DFT may not use (12 atoms): 8 s on 4 vCPUs (AMD EPYC).", "r²SCAN single point, 4 runs (12 atoms): from 12 s (60 k-points, spin-polarised) to 26 s (200 k-points, spin-polarised, light settings) on 4 vCPUs, summing to 71 s.", "r²SCAN single point (12 atoms, 560 k-points): 10 s on 16 vCPUs (AMD EPYC).", "r²SCAN relaxation (12 atoms, 280 k-points, 5 steps): 13 s on 16 vCPUs (AMD EPYC).", "r²SCAN single point with band energies (12 atoms, 336 k-points, bands at 239 k-points): 15 s on 16 vCPUs (AMD EPYC).", "Together these used 15 vCPU-minutes."]}}